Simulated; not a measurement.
{"formula": "K4NaCe3O8", "space_group": "R-3m", "property": "electric field gradients and quadrupole couplings", "method": {"name": "r²SCAN+U (U = 1 eV on Ce)", "program": "dft", "known_error": "In our tests on 74 crystals, none a known magnet or with a U, 83 quadrupole couplings lay typically 10% from the measured ones, but small ones can be far off, and in four salts with nearly degenerate d orbitals Fe's Mössbauer splittings were mostly 1.6 to 3 times too large."}, "notes": ["The gradients are for atoms at rest. Vzz is the tensor's principal value of largest size. A coupling is the size of eQVzz/h, for the isotope's tabulated quadrupole moment Q (Stone, IAEA, INDC(NDS)-0833, 2021). A site's number counts its element's sites in the structure's order.", "Spin–orbit coupling is left out, which can move the gradients at and beside Ce. In our tests it moved some heavy elements' by next to nothing, and Bi's in Bi₂Se₃ by over half.", "The gradients are those of the magnetic state, whose order, uneven filling of the orbitals or slight distortion can give a site a gradient or an asymmetry that the structure's symmetry forbids. Where it makes a site's atoms differ, the largest is given. An NQR line leaves out the hyperfine field of that order, which would split it.", "The remaining notes are on the crystal's structure and ground state.", "r²SCAN+U can choose the wrong magnetic order, or give one to a crystal that really has none."], "caution": "The crystal's structure or ground state is in some doubt; see the notes after the results.", "values": {"sites": {"K1": {"Vzz_1e21_V_per_m2": -4.75, "asymmetry": 0.0, "isotope": "39K", "quadrupole_coupling_size_MHz": 6.92, "highest_NQR_line_MHz": 3.46}, "K2": {"Vzz_1e21_V_per_m2": -2.79, "asymmetry": 0.08, "isotope": "39K", "quadrupole_coupling_size_MHz": 4.07, "highest_NQR_line_MHz": 2.04}, "Na": {"Vzz_1e21_V_per_m2": 0.94, "asymmetry": 0.0, "Vzz_axis": "along c", "isotope": "23Na", "quadrupole_coupling_size_MHz": 2.37, "highest_NQR_line_MHz": 1.19}, "Ce": {"Vzz_1e21_V_per_m2": null}, "O1": {"Vzz_1e21_V_per_m2": 0.21, "asymmetry": 0.0, "isotope": "17O", "quadrupole_coupling_size_MHz": 0.129, "highest_NQR_line_MHz": 0.039}, "O2": {"Vzz_1e21_V_per_m2": 1.12, "asymmetry": 0.24, "isotope": "17O", "quadrupole_coupling_size_MHz": 0.695, "highest_NQR_line_MHz": 0.206}}}, "structure": {"cell": {"a": 7.13, "c": 18.503}, "sites": [["K", "3a", 0, 0, 0], ["K", "9e", 0.5, 0, 0], ["Na", "3b", 0, 0, 0.5], ["Ce", "9d", 0.5, 0, 0.5], ["O", "6c", 0, 0, 0.2321], ["O", "18h", 0.1527, 0.8473, 0.104]], "relaxed_in": "r²SCAN+U (U = 1 eV on Ce)", "starting_structure": "a calculated one from the Alexandria database"}, "ground_state": {"method": "r²SCAN+U", "program": "dft", "energy_above_hull_meV_per_atom": 23, "magnetic_order": "ferromagnetic", "kind_of_order_is_decided_in_this_method": false}, "notes_on_the_results": {"notes": ["In 10²¹ V/m², Vzz comes out as +21.5 (asymmetry 0.36) at Ce. That isn't given as a value, since the f shell may be partly filled, and this calculation can't be relied on for which of its orbitals are filled.", "At K1, K2, O1 and O2, a coarser mesh of k-points may change the gradient by up to a quarter, or by 0.04 × 10²¹ V/m² where it is small.", "The remaining notes are on the crystal's structure and ground state.", "The magnetic order is undecided, since the lowest states are too close to rank with confidence.", "The electrons with a U may settle in several states, and this is the lowest that a search found in this cell.", "The ground state's Fermi level lies less than 0.1 eV above a gap of about 2.3 eV, with 1 electron between them for every 16 atoms, and about 0.1 eV below a gap of about 0.7 eV, with 2 holes between them for every 16 atoms.", "The crystal comes out as a metal with its U, which suits insulators: a U favours moments, and an order of charges or orbitals that would open a gap can be missed."]}, "run_times": {"this_property": ["r²SCAN+U single point with electric field gradients, 2 runs (16 atoms, spin-polarised): 47 s (9×9×9 k-mesh) and 55 s (7×7×7 k-mesh) on 16 vCPUs."]}}